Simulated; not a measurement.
{"formula": "MgCd3Te4", "space_group": "P-43m", "property": "Raman spectrum", "method": {"name": "harmonic modes at Γ, from force constants by displacements in r²SCAN+rVV10, and Born charges and Raman tensors by perturbation theory in r²SCAN, with Placzek's formula for a powder's areas at 532 nm and 300 K, off resonance", "program": "The DFT code, with our own scripts for the modes, their symmetries and their areas", "known_error": "In our tests on 40 insulators, half of 110 measured Raman lines were met within 1.4%, and nine in ten within 7%; the line of largest area was the one that is measured strongest in 8 of 10 crystals (whose spectra we took from memory), and no efficiency was set against a measured one."}, "notes": ["Strongest means of largest area. Widths aren't calculated, and a narrow line may stand taller.", "Only a few kinds of bond are examined in naming a mode's motion, so it may also stretch others.", "The values leave out spin–orbit coupling.", "The remaining notes are on the crystal's structure and ground state.", "The gap in r²SCAN+rVV10 is typically 20 to 30% too narrow, by our tests.", "With spin–orbit coupling a gap in r²SCAN+rVV10 is usually too narrow, so it needn't be nearer the real one than the gap without."], "caution": "Some of these results are doubtful; see the notes after them.", "values": {"lines_allowed_by_symmetry": 6, "strongest_line_cm-1": 136, "strongest_line_percent_of_area": 53, "strongest_line_efficiency_1e-9_per_cm_per_sr": 74, "total_efficiency_1e-9_per_cm_per_sr": 140, "lines": [{"frequency_cm-1": 42, "symmetry": "T2", "area_percent_of_strongest": null, "kinetic_energy_and_motion": "Te 56%, Cd 36%"}, {"frequency_cm-1": 127, "symmetry": "A1", "area_percent_of_strongest": 49, "kinetic_energy_and_motion": "Te 100%"}, {"frequency_cm-1": 129, "symmetry": "E", "area_percent_of_strongest": 18, "kinetic_energy_and_motion": "Te 100%"}, {"frequency_cm-1": 136, "symmetry": "T2", "area_percent_of_strongest": 100, "kinetic_energy_and_motion": "Cd 79%, Te 21%; stretches Cd–Te"}, {"frequency_cm-1": 142, "symmetry": "T2", "area_percent_of_strongest": 20, "kinetic_energy_and_motion": "Te 54%, Cd 46%; stretches Cd–Te"}, {"frequency_cm-1": 252, "symmetry": "T2", "area_percent_of_strongest": "<1", "kinetic_energy_and_motion": "Mg 88%; stretches Mg–Te"}], "optical_modes_by_where_symmetry_allows_them": {"Raman": "A1 + E", "Raman and infrared": "4T2", "neither Raman nor infrared": "2T1"}, "mean_electronic_permittivity": 6.69}, "structure": {"cell": {"a": 6.496}, "sites": [["Mg", "1a", 0, 0, 0], ["Cd", "3c", 0, 0.5, 0.5], ["Te", "4e", 0.2472, 0.2472, 0.2472]], "relaxed_in": "r²SCAN+rVV10", "starting_structure": "an ordered model of a disordered alloy, made by putting other elements into a structure from the Materials Project or the Crystallography Open Database and relaxing it with the learned potential PET-OMat"}, "ground_state": {"method": "r²SCAN+rVV10", "program": "dft", "energy_above_hull_meV_per_atom": 2, "magnetic_order": "none"}, "notes_on_the_results": {"notes": ["Its lines under 50 cm⁻¹ aren't counted among the strongest, in the shares or in the efficiencies. They lie close to the laser's own line, and their areas go nearly as the inverse square of an unsure frequency. As calculated, and in percent of the strongest line above 50 cm⁻¹, the area is 1198 at 42 cm⁻¹.", "With a least direct gap of only 1.63 eV in r²SCAN+rVV10, the Raman strengths are rough, and in our test a gap of 1.2 eV gave ZnO the wrong strongest line. They grow fast as a gap narrows, so any error in the gap shows in them, and a laser of 2.33 eV that is near the real gap, or above it, gives other strengths, by resonance.", "Polar modes are given at their transverse frequencies, with only the Raman area that is scattered within about 15 cm⁻¹ of those. Their longitudinal and oblique waves scatter at other frequencies, up to 263 cm⁻¹, and are left out of the lines, the total and the shares.", "A separate calculation of its harmonic spectrum, by frozen waves, found no imaginary mode at its own wavevectors."]}, "run_times": {"this_property": ["r²SCAN+rVV10 finite-difference Γ-point phonons with their ground state (8 atoms, 54 k-points): 17 s on 16 vCPUs (AMD EPYC).", "r²SCAN DFPT permittivity and Born charges with their ground state (8 atoms, 54 k-points, further k-points of its own for the field's response): 72 s on 4 vCPUs (AMD EPYC).", "r²SCAN DFPT Raman tensors and χ⁽²⁾ with their ground state (8 atoms, 4×4×4 k-mesh, 7×7×7 k-mesh for the density and further k-points of its own for the field's response): 7.0 min on 16 vCPUs (Intel Xeon).", "Together these used 2.0 vCPU-hours."]}}